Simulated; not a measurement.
{"formula": "K2MoBr4F2", "space_group": "Fmmm", "property": "electric field gradients and quadrupole couplings", "method": {"name": "r²SCAN+U+rVV10 (U = 2.7 eV on Mo)", "program": "dft", "known_error": "In our tests on 74 crystals, none a known magnet or with a U, 83 quadrupole couplings lay typically 10% from the measured ones, but small ones can be far off, and in four salts with nearly degenerate d orbitals Fe's Mössbauer splittings were mostly 1.6 to 3 times too large."}, "notes": ["The gradients are for atoms at rest. Vzz is the tensor's principal value of largest size. A coupling is the size of eQVzz/h, for the isotope's tabulated quadrupole moment Q (Stone, IAEA, INDC(NDS)-0833, 2021). A site's number counts its element's sites in the structure's order.", "The gradients are those of the magnetic state, whose order, uneven filling of the orbitals or slight distortion can give a site a gradient or an asymmetry that the structure's symmetry forbids. Where it makes a site's atoms differ, the largest is given. An NQR line leaves out the hyperfine field of that order, which would split it.", "The remaining notes are on the crystal's structure and ground state.", "r²SCAN+U+rVV10 can choose the wrong magnetic order, or give one to a crystal that really has none."], "caution": "The crystal's structure or ground state is in some doubt; see the notes after the results.", "structure": {"cell": {"a": 8.658, "b": 10.259, "c": 10.691}, "sites": [["K", "8f", 0.25, 0.25, 0.25], ["Mo", "4a", 0, 0, 0], ["Br", "8h", 0, 0.2499, 0], ["Br", "8i", 0, 0, 0.243], ["F", "8g", 0.2207, 0, 0]], "relaxed_in": "r²SCAN+U+rVV10 (U = 2.7 eV on Mo)", "starting_structure": "a calculated one, made by putting other elements into a structure from the Materials Project or the Crystallography Open Database and relaxing it with the learned potential PET-OMat"}, "values": {"sites": {"K": {"Vzz_1e21_V_per_m2": 0.49, "asymmetry": 0.34, "isotope": "39K", "quadrupole_coupling_size_MHz": 0.72, "highest_NQR_line_MHz": 0.367}, "Mo": {"Vzz_1e21_V_per_m2": 18.4, "asymmetry": 0.07, "isotope": "95Mo", "quadrupole_coupling_size_MHz": 9.79, "highest_NQR_line_MHz": 2.93}, "Br1": {"Vzz_1e21_V_per_m2": 23.6, "asymmetry": 0.15, "Vzz_axis": "along b (towards a neighbouring Mo)", "isotope": "79Br", "quadrupole_coupling_size_MHz": 177, "highest_NQR_line_MHz": 88.6}, "Br2": {"Vzz_1e21_V_per_m2": 23.6, "asymmetry": 0.13, "Vzz_axis": "along c (towards a neighbouring Mo)", "isotope": "79Br", "quadrupole_coupling_size_MHz": 176, "highest_NQR_line_MHz": 88.4}, "F": {"Vzz_1e21_V_per_m2": -7.22, "asymmetry": 0.6}}}, "ground_state": {"method": "r²SCAN+U+rVV10", "program": "dft", "energy_above_hull_meV_per_atom": 27, "magnetic_order": "antiferromagnetic"}, "notes_on_the_results": {"notes": ["By Löwdin's projections, Br1's p orbital along the axis of Vzz holds 1.66 electrons, and the two across it 1.90 each on average; Br2's p orbital along the axis of Vzz holds 1.68 electrons, and the two across it 1.92 each on average. These counts move charge from anions to cations, so they compare only between sites with like neighbours, and to about 0.03 electron. In our tests such counts followed large changes of a gradient, but not always those of about 10%.", "The remaining notes are on the crystal's structure and ground state.", "The electrons with a U may settle in several states, and this is the lowest that a search found in this cell.", "The gap in r²SCAN+U+rVV10 may be too narrow, but a U on Mo or W can also open a gap in a crystal that is really a metal."]}, "run_times": {"this_property": ["r²SCAN+U+rVV10 single point with electric field gradients (18 atoms, 96 k-points, spin-polarised): 15 s on 16 vCPUs (AMD EPYC).", "r²SCAN+U+rVV10 single point (18 atoms, 96 k-points, spin-polarised): 16 s on 16 vCPUs (AMD EPYC).", "Together these used 8.3 vCPU-minutes."]}}